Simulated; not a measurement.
{"formula": "Na2PuGeSe4", "space_group": "P2/m", "property": "relaxed structure and formation energy", "method": {"name": "r²SCAN+rVV10", "program": "dft", "known_error": "On compounds of Pa to Cm in our tests, with or without rVV10, it missed over 50 measured formation enthalpies by 0.07 to 0.08 eV per atom and 147 volumes by 2.2% on average."}, "notes": ["A learned potential took the relaxation's first steps, and DFT finished it. No distortion of lower symmetry was looked for, except any that an order of spins or orbitals brings, so the crystal may be unstable against one.", "The values with spin–orbit coupling rest on a further run, with no atom moved and the spins started along c. All the others leave it out. With Pa to Cm we haven't tested the coupling's effect on the formation energy against measurement, and it can differ much between functionals and between programs.", "The hull is built from a list of measured and predicted phases of these elements, in the same method. Most of those were relaxed by a learned potential and then loosely by DFT, which in a few left the potential's cell as it was.", "In our tests the cohesive energies of Th to Cm missed by up to 1 eV per atom.", "The density takes Pu's mass number as 244.", "A label such as Na1 counts that element's sites, in the structure's order.", "Our list of phases has no other structure of this formula, so none was compared.", "A partly filled 5f shell has several states in r²SCAN, and a calculation can end in one that is up to 0.1 eV per atom above the lowest, with another gap and another ranking of the magnetic orders.", "The moments on plutonium are the spins alone, without the orbital moment, which opposes the spin and is usually as large or larger. The real moments on plutonium, and their order, may be quite different, or they may vanish. With five 5f electrons plutonium's real moment is about 1 μB at most, and with six it is zero, so a larger spin here doesn't mean a larger real moment.", "Plutonium has no stable isotope, so this crystal is radioactive.", "r²SCAN+rVV10 can choose the wrong magnetic order, or give one to a crystal that really has none."], "values": {"formation_energy_eV_per_atom": -1.184, "energy_above_hull_meV_per_atom": 74, "cohesive_energy_eV_per_atom": 3.79, "band_gap_eV": 0.3, "gap_is_direct": false, "least_direct_gap_eV": 0.39, "density_g_per_cm3": 5.7, "volume_Å3_per_atom": 24.71, "magnetic_order": "antiferromagnetic", "kind_of_order_is_decided_in_this_method": true, "net_moment_μB_per_formula_unit": 0.0, "formation_energy_with_spin_orbit_eV_per_atom": -1.189, "band_gap_with_spin_orbit_eV": 0.29, "dimensions_of_bonding": 3, "is_polar": false, "nearest_neighbours_Å": {"Pu–Se": 2.79, "Ge–Se": 2.8, "Na–Se": 2.99}, "neighbours": {"Na1": "6 Se (2 at 3.00 and 4 at 3.02 Å) [NaSe₆ octahedron, angles 86 to 94°]", "Na2": "6 Se (4 at 2.99 and 2 at 3.02 Å) [NaSe₆ octahedron, angles 86 to 94°]", "Pu": "6 Se (2 at 2.79 and 4 at 2.85 Å) [PuSe₆ octahedron, angles 86 to 94°]", "Ge": "6 Se (2 at 2.80 and 4 at 2.83 Å) [GeSe₆ octahedron, angles 87 to 93°]", "Se1": "1 Ge at 2.80 Å, 2 Pu at 2.85 Å and 3 Na (2 at 2.99 and 1 at 3.00 Å)", "Se2": "1 Pu at 2.79 Å, 2 Ge at 2.83 Å and 3 Na at 3.02 Å"}, "lowest_mixture_of_other_formulas": [{"formula": "Na4Ge2Se5", "space_group": "P-1", "share_of_atoms": 0.688, "formation_energy_eV_per_atom": -0.953, "structure_is_from": "the Materials Project"}, {"formula": "Pu2Se3", "space_group": "Pnma", "share_of_atoms": 0.312, "formation_energy_eV_per_atom": -1.929, "structure_is_from": "the Materials Project"}], "energy_above_that_mixture_meV_per_atom": 74}, "structure": {"cell": {"a": 7.112, "b": 4.114, "c": 7.143, "beta": 108.94}, "sites": [["Na", "1a", 0, 0, 0], ["Na", "1e", 0.5, 0.5, 0], ["Pu", "1f", 0, 0.5, 0.5], ["Ge", "1g", 0.5, 0, 0.5], ["Se", "2m", 0.2464, 0, 0.7294], ["Se", "2n", 0.2566, 0.5, 0.2759]], "relaxed_in": "r²SCAN+rVV10", "before_relaxation": {"source": "a calculated one from the Alexandria database", "space_group": "P2/m", "cell": {"a": 7.2, "b": 4.143, "c": 7.249, "beta": 108.84}, "sites": [["Na", "1a", 0, 0, 0], ["Na", "1e", 0.5, 0.5, 0], ["Pu", "1f", 0, 0.5, 0.5], ["Ge", "1g", 0.5, 0, 0.5], ["Se", "2m", 0.2431, 0, 0.7245], ["Se", "2n", 0.2564, 0.5, 0.2797]]}}, "notes_on_the_results": {"notes": ["Through its 6 Se, Na1 shares edges with 6 Na, 4 Pu and 2 Ge, and corners with 6 Ge. Through its 6 Se, Na2 shares edges with 6 Na, 2 Pu and 4 Ge, and corners with 6 Pu. Through its 6 Se, Pu shares edges with 6 Na, 2 Pu and 4 Ge, and corners with 6 Na. Through its 6 Se, Ge shares edges with 6 Na, 4 Pu and 2 Ge, and corners with 6 Na.", "The formation energy is relative to bcc Na, distorted δ-Pu (not its usual form, antiferromagnetic in r²SCAN+rVV10, unlike the real metal), diamond Ge and trigonal Se.", "Its gap is called direct or indirect in the zone of the magnetic cell, which is twice as large as the crystal's primitive cell and folds its bands. r²SCAN puts the filled 5f levels of plutonium too high and the empty ones too low, so the real gap may be much wider than r²SCAN's.", "Spin–orbit coupling changes the gap by at most a third, and on average narrows the direct gaps by under a third of the least one, so the bands are taken not to be inverted by it."]}, "run_times": {"relaxation_and_ground_state": ["The learned potential PET-OMat, first guess at the structure, which DFT may not use (8 atoms): 8 s on 4 vCPUs (AMD EPYC).", "r²SCAN+rVV10 single point (8 atoms, 54 k-points, spin-polarised): 75 s on 4 vCPUs (Intel Xeon).", "r²SCAN+rVV10 single point, 19 runs (spin-polarised): from 54 s (16 atoms, 5×5×5 k-mesh, light settings) to 6.8 min (16 atoms, 120 k-points) on 16 vCPUs, summing to 31 min.", "r²SCAN+rVV10 relaxation, 4 runs (spin-polarised): from 1.9 min (8 atoms, 210 k-points, 4 steps) to 6.0 min (16 atoms, 48 k-points, 5 steps) on 16 vCPUs (Intel Xeon), summing to 13 min.", "r²SCAN+rVV10 single point with band energies, 4 runs (16 atoms, spin-polarised): from 70 s (32 k-points, bands at 11 k-points) to 2.8 min (120 k-points, bands at 15 k-points) on 16 vCPUs (Intel Xeon), summing to 7.7 min.", "r²SCAN+rVV10+SOC single point with band energies, 2 runs (16 atoms, 32 k-points): 7.4 min (bands at 11 k-points) and 38 min (with a search for the band edges over many further k-points) on 16 vCPUs (Intel Xeon).", "Together these used 26 vCPU-hours."]}}